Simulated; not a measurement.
{"formula": "HfPd5Si", "space_group": "P4/mmm", "property": "optical response and colour of a metal", "method": {"name": "r²SCAN", "program": "dft", "known_error": "In our tests on 21 metals, its reflectance near 633 nm missed the measured one by 4 percentage points in the median, but by 19 to 28 in copper, TiN and AuAl₂, and in an earlier test by 38 in VN."}, "notes": ["The spectrum is that of independent particles, without local fields or spin–orbit coupling. The free electrons' damping isn't calculated, but taken as 0.1 eV. The transitions between bands are smeared by 0.1 eV, and their lifetimes, which would smooth peaks and dips, are left out.", "A reflectance is a flat surface's at normal incidence, and the colour is that of its mirror reflection in daylight. They and ε are means over polarisations. The film is free-standing and has that mean ε, and the sunlight is AM1.5G. The sphere is far smaller than the wavelength, and a value for a range is a mean over photon energy.", "The lowest plasmon is taken as the first energy at which ε₁ rises through zero with an ε₂ under 2, or under 5 if that zero is sharp."], "values": {"unscreened_plasma_energy_of_free_electrons_eV": 3.01, "least_unscreened_plasma_energy_over_polarisations_eV": 2.88, "polarisation_of_plasmon_and_onset": "none, as they are those of the mean ε", "lowest_plasmon_eV": null, "interband_onset_eV": null, "reflectance_percent": {"450 nm": 62, "550 nm": 58, "633 nm": 56, "650 nm": 55}, "permittivity_at_633_nm": {"ε1": 17, "ε2": 31}, "interband_ε2": {"0.5 eV": 8.0, "0.75 eV": 15, "1 eV": 18, "1.25 eV": 23, "1.5 eV": 25, "2 eV": 32, "3 eV": 16, "5 eV": 7.9}, "colour_CIELAB": {"L*": 81, "a*": -1, "b*": -3, "C*": 3}, "sunlight_absorbed_by_an_opaque_piece_percent": 45, "daylight_through_a_10_nm_film_percent": 13, "width_of_hyperbolic_range_eV": 0.0, "absorption_of_a_small_sphere_in_water_um2_per_um3": {"400 to 700 nm": 10, "700 to 1350 nm": 2.7}, "mean_interband_ε2_from_800_to_2500_nm": 19}, "structure": {"cell": {"a": 3.98, "c": 6.868}, "sites": [["Hf", "1a", 0, 0, 0], ["Pd", "1c", 0.5, 0.5, 0], ["Pd", "4i", 0, 0.5, 0.2904], ["Si", "1d", 0.5, 0.5, 0.5]], "relaxed_in": "r²SCAN", "starting_structure": "a calculated one from the Alexandria database"}, "ground_state": {"method": "r²SCAN", "program": "dft", "energy_above_hull_meV_per_atom": 0, "magnetic_order": "none"}, "notes_on_the_results": {"notes": ["The free electrons' plasma energy is 3.01 eV (3.1 across c and 2.9 along c). The mean ε₁ first rises through zero at 0.48 eV, but with an ε₂ of 15 that is too damped to count as a plasmon. The mean ε has no plasmon up to 24 eV.", "Up to 8 eV, the mean ε₂ of the transitions between bands has a local peak of 34 at 2.1 eV. It is already over 1 at 0.3 eV, the lowest energy that is looked at, so no onset is given.", "At 633 nm, depending on the polarisation, it reflects 55% across c and 58% along c, a contrast of 3 points.", "The absorption of a small sphere of it in water has no strong, clear peak between 0.5 and 5 eV, but rises to 64 μm² per μm³ by 5 eV. The sphere's plasmon needs ε₁ near −3.5 and a small ε₂.", "From 3.51 eV to 3.87 eV, ε₁ is negative for one polarisation and positive for another, and that is the widest of several such stretches. But to count as hyperbolic it has to be larger in size than ε₂ in both, and no such range is 0.05 eV wide. Within that stretch it comes nearest at 3.68 eV, where ε is 2.5 + 13i across c and −6.4 + 12i along c."]}, "run_times": {"this_property": ["r²SCAN single point with independent-particle optics (7 atoms, 512 k-points, 126 bands, k·p interpolation between the k-points): 1.7 min on 4 vCPUs (AMD EPYC)."]}}